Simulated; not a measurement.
{"formula": "TiFe3C", "space_group": "Pm-3m", "property": "plasma frequency and Fermi velocity", "method": {"name": "r²SCAN", "program": "The DFT code and BoltzTraP2 26.3.1", "known_error": "In our tests on 28 metals, its plasma frequencies missed the measured ones by 13% in the median and were mostly too high, most of all in the magnets Fe and FeSn, at 1.7 and 2.6 times the measured."}, "notes": ["BoltzTraP2 interpolated the bands from 322 irreducible k-points. The sums over the Fermi surface are at 300 K, without spin–orbit coupling, averaged over magnetic domains. The plasma frequency is Drude's, unscreened. All electrons are taken to have one mean free path λ, which isn't calculated. Correlations that make electrons heavier are left out.", "These are the figures of the magnetic order that is given, and can change much with that order.", "The remaining notes are on the crystal's structure and ground state.", "r²SCAN can give a metal moments that are too large, or that the real one lacks, and can choose the wrong order."], "caution": "The crystal's structure or ground state is in some doubt; see the notes after the results.", "structure": {"cell": {"a": 3.829}, "sites": [["Ti", "1a", 0, 0, 0], ["Fe", "3c", 0, 0.5, 0.5], ["C", "1b", 0.5, 0.5, 0.5]], "relaxed_in": "r²SCAN", "starting_structure": "a calculated one from the Alexandria database"}, "values": {"plasma_frequency_eV": 2.98, "rms_fermi_velocity_1e5_m_per_s": 2.9, "resistivity_times_mean_free_path_1e-16_ohm_m2": 17.5, "spin_polarisation_of_current_percent": -8}, "ground_state": {"method": "r²SCAN", "program": "dft", "energy_above_hull_meV_per_atom": 348, "magnetic_order": "ferrimagnetic"}, "notes_on_the_results": {"notes": ["The mean plasma frequency is 2.03 eV for the majority spin and 2.19 eV for the minority spin, which add in squares. In these sums the two spins have 0.11 and 0.34 states per eV and atom, with root-mean-square velocities of 3.98 and 2.45 × 10⁵ m/s. With one relaxation time, the current's spin polarisation is 8%, in favour of the minority spin.", "The remaining notes are on the crystal's structure and ground state.", "A non-collinear magnetic order, of which none was calculated, is likely to be lower.", "In its magnetic order, a distortion strains the crystal by up to 0.5%, which is averaged out in the structure that is given."]}, "run_times": {"this_property": ["r²SCAN single point with band energies (5 atoms, 1,458 k-points, bands at 135 k-points, spin-polarised): 39 s on 4 vCPUs (Intel Xeon).", "r²SCAN single point with band energies, 2 runs (5 atoms, 1,458 k-points, spin-polarised): 8 s (bands at 320 k-points) and 14 s (bands at 322 k-points) on 16 vCPUs (AMD EPYC).", "BoltzTraP2, band interpolation and Boltzmann transport, 2 runs (5 atoms, 10 bands): 10 s (135 irreducible k-points) and 10 s (322 irreducible k-points) on 4 vCPUs (AMD EPYC).", "Together these used 9.8 vCPU-minutes."]}}